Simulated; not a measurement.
{"formula": "BaCoF4", "space_group": "Cmc2_1", "property": "a calculation that gave no result", "of": "the electronic and static permittivities, Born charges and optical vibrations at Γ", "method": {"name": "the dielectric response, starting from the crystal as relaxed in r²SCAN+D3", "program": "our DFT code", "in_general": "Perturbation theory gives the electronic permittivity and, except in most magnets, the Born charges. Where it can't take the ground state's functional, another stands in. Harmonic vibrations give the ions' part. Against measurements, r²SCAN's electronic permittivity was typically 5% off (HSE06's 2%), at worst 31% high or 66% low, and the top frequency 3%. Across 120 crystals, r²SCAN's static permittivity was typically 4% off below 20, and 21% above. Our DFT code gives the electrons' response and force constants. A repeat uses VASP. Our own scripts take slopes where runs give only forces or Berry phases, impose symmetry and sum rules, find the modes, and apply Gonze and Lee's formulas."}, "notes": ["Its times may leave out other runs that it had begun."], "structure": {"cell": {"a": 4.198, "b": 14.399, "c": 5.817}, "sites": [["Ba", "4a", 0, 0.1444, 0], ["Co", "4a", 0, 0.4107, 0.0393], ["F", "4a", 0, 0.078, 0.5446], ["F", "4a", 0, 0.2993, 0.2423], ["F", "4a", 0, 0.3312, 0.7635], ["F", "4a", 0, 0.473, 0.3543]], "relaxed_in": "r²SCAN+D3", "starting_structure": "a measured one from the Crystallography Open Database"}, "notes_on_the_results": {"notes": ["The electrons settled in another state."]}, "run_times": {"this_calculation": ["Our DFT code, r²SCAN+D3 single point with Berry-phase polarisation (24 atoms, 80 k-points, spin-polarised): 62 s on 16 vCPUs (AMD EPYC)."]}}